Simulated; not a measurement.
{"formula": "ZrTi5Ru4", "space_group": "P4/mmm", "property": "electric field gradients and quadrupole couplings", "method": {"name": "r²SCAN", "program": "dft", "known_error": "In our tests on 74 crystals, 83 quadrupole couplings of various elements lay typically 10% from the measured ones, and within 25% four times in five, though small ones can be far off."}, "notes": ["The gradients are for atoms at rest. Vzz is the tensor's principal value of largest size. A coupling is the size of eQVzz/h, for the isotope's tabulated quadrupole moment Q (Stone, IAEA, INDC(NDS)-0833, 2021). A site's number counts its element's sites in the structure's order."], "caution": "Some of these results are doubtful; see the notes after them.", "structure": {"cell": {"a": 3.078, "c": 16.305}, "sites": [["Zr", "1a", 0, 0, 0], ["Ti", "1d", 0.5, 0.5, 0.5], ["Ti", "2h", 0.5, 0.5, 0.1261], ["Ti", "2h", 0.5, 0.5, 0.3123], ["Ru", "2g", 0, 0, 0.2178], ["Ru", "2g", 0, 0, 0.4061]], "relaxed_in": "r²SCAN", "starting_structure": "a calculated one from the Alexandria database"}, "values": {"sites": {"Zr": {"Vzz_1e21_V_per_m2": -1.85, "asymmetry": 0.0, "isotope": "91Zr", "quadrupole_coupling_size_MHz": 7.87, "highest_NQR_line_MHz": 2.36}, "Ti1": {"Vzz_1e21_V_per_m2": -0.23, "asymmetry": 0.0, "Vzz_axis": "along c", "isotope": "49Ti", "quadrupole_coupling_size_MHz": 1.37, "highest_NQR_line_MHz": 0.293}, "Ti2": {"Vzz_1e21_V_per_m2": 1.25, "asymmetry": 0.0, "Vzz_axis": "along c", "isotope": "49Ti", "quadrupole_coupling_size_MHz": 7.46, "highest_NQR_line_MHz": 1.6}, "Ti3": {"Vzz_1e21_V_per_m2": -0.17, "asymmetry": 0.0, "Vzz_axis": "along c", "isotope": "49Ti", "quadrupole_coupling_size_MHz": 1.01, "highest_NQR_line_MHz": 0.216}, "Ru1": {"Vzz_1e21_V_per_m2": -0.17, "asymmetry": 0.0, "isotope": "101Ru", "quadrupole_coupling_size_MHz": 1.9, "highest_NQR_line_MHz": 0.571}, "Ru2": {"Vzz_1e21_V_per_m2": -0.39, "asymmetry": 0.0, "isotope": "101Ru", "quadrupole_coupling_size_MHz": 4.32, "highest_NQR_line_MHz": 1.3}}}, "ground_state": {"method": "r²SCAN", "program": "dft", "energy_above_hull_meV_per_atom": 26, "magnetic_order": "none"}, "notes_on_the_results": {"notes": ["At Zr, Ru1 and Ru2, a coarser mesh of k-points may change the gradient by up to a quarter, or by 0.04 × 10²¹ V/m² where it is small."]}, "run_times": {"this_property": ["r²SCAN single point with electric field gradients, 2 runs (10 atoms): 14 s (1,350 k-points) and 20 s (2,646 k-points) on 16 vCPUs (AMD EPYC)."]}}